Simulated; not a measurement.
{"formula": "V4Rh5As5", "space_group": "I-4", "property": "electric field gradients and quadrupole couplings", "method": {"name": "r²SCAN", "program": "dft", "known_error": "In our tests on 74 crystals, 83 quadrupole couplings of various elements lay typically 10% from the measured ones, and within 25% four times in five, though small ones can be far off."}, "notes": ["The gradients are for atoms at rest. Vzz is the tensor's principal value of largest size. A coupling is the size of eQVzz/h, for the isotope's tabulated quadrupole moment Q (Stone, IAEA, INDC(NDS)-0833, 2021). A site's number counts its element's sites in the structure's order."], "structure": {"cell": {"a": 9.044, "c": 5.782}, "sites": [["V", "8g", 0.0992, 0.2004, 0.2532], ["Rh", "2a", 0, 0, 0], ["Rh", "8g", 0.107, 0.7125, 0.4814], ["As", "2c", 0, 0.5, 0.25], ["As", "8g", 0.091, 0.2112, 0.7567]], "relaxed_in": "r²SCAN", "starting_structure": "a calculated one from the Open Quantum Materials Database"}, "values": {"sites": {"V": {"Vzz_1e21_V_per_m2": 0.74, "asymmetry": 0.57, "isotope": "51V", "quadrupole_coupling_size_MHz": 0.936, "highest_NQR_line_MHz": 0.194}, "Rh1": {"Vzz_1e21_V_per_m2": -0.57, "asymmetry": 0.0}, "Rh2": {"Vzz_1e21_V_per_m2": -3.32, "asymmetry": 0.35}, "As1": {"Vzz_1e21_V_per_m2": -0.84, "asymmetry": 0.0, "Vzz_axis": "along c", "isotope": "75As", "quadrupole_coupling_size_MHz": 6.34, "highest_NQR_line_MHz": 3.17}, "As2": {"Vzz_1e21_V_per_m2": -3.82, "asymmetry": 0.57, "Vzz_axis": "at 89° to its shortest bond (to Rh)", "isotope": "75As", "quadrupole_coupling_size_MHz": 28.8, "highest_NQR_line_MHz": 15.1}}}, "ground_state": {"method": "r²SCAN", "program": "dft", "energy_above_hull_meV_per_atom": 79, "magnetic_order": "none"}, "notes_on_the_results": {"notes": ["By Löwdin's projections, As1's p orbital along the axis of Vzz holds 1.28 electrons, and the two across it 1.27 each on average; As2's p orbital along the axis of Vzz holds 1.29 electrons, and the two across it 1.23 each on average. These counts move charge from anions to cations, so they compare only between sites with like neighbours, and to about 0.03 electron. In our tests an imbalance of under 0.2 electron followed the gradient poorly.", "The remaining notes are on the crystal's structure and ground state.", "At its size, the gap in r²SCAN is typically 20 to 40% too narrow, by our tests, and can be under half the real one."]}, "run_times": {"this_property": ["r²SCAN single point with electric field gradients (14 atoms, 160 k-points): 54 s on 4 vCPUs (Intel Xeon).", "r²SCAN single point (14 atoms, 160 k-points): 73 s on 4 vCPUs (Intel Xeon).", "Together these used 8.5 vCPU-minutes."]}}